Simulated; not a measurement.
{"formula": "Sc5Ru4In", "space_group": "P4/mmm", "property": "Bader charges", "method": {"name": "r²SCAN, with Bader's analysis of the density", "program": "our DFT code", "known_error": "In our tests on over 100 crystals, our DFT code's and VASP's mean charges of an element differed by 0.01 e in the median, and by about 0.3 e at most, in perchlorates, where our DFT code's match a calculation with all the electrons."}, "notes": ["Sites are numbered by element in the order of the structure's list, and are given only where an element's atoms differ by 0.05 e or more.", "A Bader charge is not an oxidation state: in a salt it's usually smaller, and in an alloy it also counts how the atoms share the space.", "Our own script averages the atoms' charges, and gives any maximum of the density on a bond between two like atoms of a non-metal or metalloid to those atoms.", "Electrons between the atoms, as in an electride, count as an atom's unless the density has a maximum there."], "structure": {"cell": {"a": 3.233, "c": 16.776}, "sites": [["Sc", "1a", 0, 0, 0], ["Sc", "2g", 0, 0, 0.1875], ["Sc", "2g", 0, 0, 0.3719], ["Ru", "2h", 0.5, 0.5, 0.0956], ["Ru", "2h", 0.5, 0.5, 0.2869], ["In", "1d", 0.5, 0.5, 0.5]], "relaxed_in": "r²SCAN", "starting_structure": "a calculated one from the Open Quantum Materials Database"}, "values": {"mean_charges_e": {"Sc": 1.47, "Ru": -1.61, "In": -0.93}, "charges_of_unlike_sites_e": {"Sc1": 1.5, "Sc2": 1.5, "Sc3": 1.43, "Ru1": -1.52, "Ru2": -1.69}, "mean_basin_volumes_Å3": {"Sc": 10.5, "Ru": 23.5, "In": 28.5}}, "ground_state": {"method": "r²SCAN", "program": "our DFT code", "energy_above_hull_meV_per_atom": 2, "magnetic_order": "none"}, "run_times": {"this_property": ["Our DFT code, r²SCAN single point with Bader charges (10 atoms, 484 k-points): 23 s on 4 vCPUs (AMD EPYC)."]}}